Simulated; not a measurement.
{"subject": "A step of wet etching: the Si–C bond of Si(OSiH₃)₃–CH₃, attacked in water by H₂O₂ with F⁻, as an oxidant, with 3 further water molecules", "context": "The cluster is a free molecule that stands for one site of a low-k organosilicate, with no lattice to hold it. The etchant is met in buffered HF with H₂O₂. Clusters and etchants are crossed systematically, so this needn't be a workable etch, and one step's rate isn't a film's etch rate.", "cluster_smiles": "[SiH3]O[Si:1](O[SiH3])(O[SiH3])[CH3:2]", "etchant_smiles": "[OH:3][OH:4].[F-]", "numbered_atoms": "1 is the centre, 2 leaves it, and 3 or an atom like it attacks, and parts from 4. Protons on N, O, S and halogens are free to move, so the names are of the starting forms.", "total_charge": -1, "method": {"search": "A learned potential (OrbMol-v2), with a correction for the solvent that we fitted to DFT, searched at random for the complexes, intermediates and saddles, with protons passing directly or by way of the other molecules. It kept only paths on which the named etchant breaks the named bond, though a water may bind the centre too, and which leave the cluster's other bonds whole. So an attack by another of the molecules, on another bond or on a capping group may be faster. Most of that search ran on a quicker network that we taught to copy the potential, which then refined the lowest. All structures are closed shells, so no path by way of radicals, or of the solid's own electrons and holes, was searched.", "structures_and_vibrations": "B3LYP-D4 in PySCF, in a C-PCM continuum of water with SMD's radii (but at least 2 Å for metals), then converged the lowest candidates, followed each saddle downhill to both its ends by relaxations in short steps, and gave the vibrations, by differences of its forces. Its basis is def2-SVP on H to F, and def2-TZVP on heavier atoms without the main groups' f functions, with diffuse functions on N, chalcogens and halogens. Every structure, vibration and energy here is from DFT or beyond. ", "energies": "Final energies are single points by PySCF, in the def2-TZVPD basis with density fitting, in SMD's continuum of water at 25 °C, with SMD18's radii for Br and I and at least 2 Å for each metal. Elements past Kr have def2's scalar-relativistic core potentials, and there is no other relativity, no spin–orbit coupling and no counterpoise correction. The second continuum is C-PCM, with 1.2 times the van der Waals radii (1.32 Å for H, and at least 2.4 Å for metals) and no surface tensions. The values in a vacuum are on the same structures. There most ions with two or more negative charges don't bind their last electrons, which only the basis holds in. CCSD(T) is a composite estimate of its basis limit in a vacuum, with ωB97M-V's solvation energy added: Hartree–Fock in quadruple zeta, MP2's correlation extrapolated from triple and quadruple zeta (both by PySCF), and Psi4's DLPNO-CCSD(T) less its local MP2 in triple zeta, with its normal cut-offs, but for a tight one on pairs and looser ones on triples. The bases are jun-cc-pV(n+d)Z for H, B to F and Al to Cl, cc-pwCVnZ for the d block, and aug-cc-pwCVnZ less its highest diffuse shell for the heavier p block, with core potentials from Cu on. The d block's outer cores and the heavier p block's d shells are correlated, and other cores are frozen. On 14 small reactions of ours, the local approximation was 0.014 eV (0.6% of their mean size) from canonical CCSD(T) on average, and at most 0.04 eV (3%), and bound every complex a little too weakly.", "charges_and_bond_orders": "Charges, Wiberg's bond orders (both in intrinsic atomic orbitals) and frontier levels are ωB97M-V's in SMD. Atoms are numbered by their lines in that point's own structure, and angles are in degrees.", "free_energies": "A free energy adds to each method's energy the zero-point and thermal terms of a rigid rotor and harmonic oscillator, with Grimme's free-rotor entropy for soft modes, at 1 mol/L. Each state is the lowest arrangement that was found for it, with no symmetry number or entropy of conformers, so values are for one bond. Changes of conformer and of hydrogen bonds, the moves of protons away from an intermediate's centre or within the reactants' and products' complexes, and a metal's uptake of water are all taken to be fast.", "barriers_and_rates": "The barrier is the largest rise in free energy along the path, from the separate reactants, their complex, or any intermediate that is reached before that rise's top. B3LYP-D4, with estimated thermal terms, judges which minima off the path are so reached. But where such a minimum seemed deep enough to raise the barrier, and its way in lay within about 30 kJ/mol of that top, ωB97M-V at 25 °C settles it for all methods. Every method's barrier is along the path that is lowest by ωB97M-V, which needn't be its own lowest. Rates are Eyring's, with no tunnelling or recrossing. The continuum is that of pure water at 25 °C at every temperature, which is a rough stand-in for a hot or concentrated bath, and its own entropy is counted in the energy. Bringing molecules together costs a gas's entropy here, so a barrier from the separate reactants probably grows too fast with temperature, by roughly 15 kJ/mol in 100 K, and these rates give no reliable activation energy."}, "known_errors": "These calculations missed their check against measurements, in every method. On 31 measured rates of molecules in water, ωB97M-V's barriers are 13 kJ/mol (17%) off on average, which is over a hundredfold in rate. It orders 49 of 53 clearly different pairs of molecules' rates rightly, but its differences are about as far off as the measured ones are large. Against 19 etch rates of Si, Ge and their compounds, each taken as one site's barrier, it's 27 kJ/mol (30%) off, and orders only 16 of 21 clear pairs rightly, so it doesn't predict selectivities. Its 22 activation energies are 30 kJ/mol (51%) too low on average. No molecule tested an oxidation, fluoride's attack on Si, or any bond of Si or Ge but Si–O, and nothing tested HfO₂, ZrO₂, a low-k film or any III–V compound but AlN. In our oxidations by peroxides, ωB97M-V is on average 14 kJ/mol (about 12% of the barrier) above CCSD(T) at 100 highest saddles whose O–O is over 1.7 Å, by up to 49, but on average level with it at 292 shorter ones. So a barrier with a long O–O is probably too high, and its choice between two mechanisms with unlike O–O lengths is unreliable. The products' complex is the lowest oxidised form that was found, which may lie further steps beyond the last saddle. In our own tests, three new searches in place of the one, with an earlier and less thorough way of following them up, moved 102 barriers by 4 kJ/mol (6%) on average, 13 of them by over 10, and by at most 26. Converging and vibrating the structures again in a triple-zeta basis on every atom moved 21 smaller cases' barriers by 1.2 kJ/mol (1.4%) on average, and by at most 4. The forces leave out the grid's response. Adding it, on a finer grid, moved 34 structures' free energies by 0.3 kJ/mol on average (0.4% of a typical barrier), and by at most 3.", "separate_reactants": {"about": "The zero of every level is the cluster alone at 1 mol/L, and the etchant together with its waters at 1 mol/L, each in the continuum. That leaves out the coming together of F⁻ and H₂O₂ from a dilute bath, whose free energy is −6 kJ/mol by ωB97M-V at 1 mol/L, from three waters round each. The etchant's waters are arranged as in a further search, for forms with fewer hydrogen bonds, whose softer vibrations lower the free energy. ", "cluster": {"centre": "Si2", "centre's_charge": 1.84, "centre's_neighbours": [{"atoms": "Si2–C1", "group": "CH₃, which leaves", "length_ang": 1.834, "bond_order": 0.82, "charge": -0.93}, {"atoms": "Si2–O3", "group": "O(Si)", "length_ang": 1.637, "bond_order": 0.72, "charge": -1.01, "hydrogen_bonds_accepted": 0, "angle_from_the_leaving_atom": 111}, {"atoms": "Si2–O5", "group": "O(Si)", "length_ang": 1.637, "bond_order": 0.72, "charge": -1.01, "hydrogen_bonds_accepted": 0, "angle_from_the_leaving_atom": 111}, {"atoms": "Si2–O7", "group": "O(Si)", "length_ang": 1.637, "bond_order": 0.72, "charge": -1.01, "hydrogen_bonds_accepted": 0, "angle_from_the_leaving_atom": 111}], "highest_filled_eV": -10.901, "lowest_empty_eV": 0.839}, "etchant_with_its_waters": {"molecules": "H₂O₂ + F⁻ + 3 H₂O", "highest_filled_eV": -10.671, "imaginary_modes_counted_as_real_per_cm": ["10i"]}}, "mechanism": "oxidation in several steps", "lowest_path_found": [{"point": "the reactants' complex", "molecules": "Si₄CH₁₂O₃ + H₂O₂ + F⁻ + 3 H₂O", "free_energy_at_25_C_kJ_per_mol": {"ωB97M-V": 45.1, "PBE0-D3(BJ)": 41.7, "r²SCAN-D4": 38.5, "LC-ωPBE-D3(BJ)": 47.9, "ωB97M-V in C-PCM": 45.2}, "energy_without_thermal_terms_by_ωB97M-V_kJ_per_mol": -37.7, "centre": "Si3", "centre's_charge": 1.83, "centre's_neighbours": [{"atoms": "Si3–C8", "group": "CH₃, which leaves", "length_ang": 1.832, "bond_order": 0.83, "charge": -0.93}, {"atoms": "Si3–O2", "group": "O(Si)", "length_ang": 1.631, "bond_order": 0.74, "charge": -1.0, "hydrogen_bonds_accepted": 0, "angle_from_the_leaving_atom": 111}, {"atoms": "Si3–O4", "group": "O(Si)", "length_ang": 1.643, "bond_order": 0.72, "charge": -1.0, "hydrogen_bonds_accepted": 1, "angle_from_the_leaving_atom": 111}, {"atoms": "Si3–O6", "group": "O(Si)", "length_ang": 1.647, "bond_order": 0.7, "charge": -1.0, "hydrogen_bonds_accepted": 1, "angle_from_the_leaving_atom": 112}]}, {"point": "saddle 1", "what": "Between the two ends of its descents, Si3–O9 forms and H27 moves from O9 to F11.", "unstable_mode_per_cm": "105i", "that_mode_mostly_changes": ["Si3–O9"], "free_energy_at_25_C_kJ_per_mol": {"ωB97M-V": 91.2, "PBE0-D3(BJ)": 97.2, "r²SCAN-D4": 86.1, "LC-ωPBE-D3(BJ)": 98.9, "ωB97M-V in C-PCM": 85.3}, "energy_without_thermal_terms_by_ωB97M-V_kJ_per_mol": 8.6, "centre": "Si3", "centre's_charge": 1.76, "centre's_neighbours": [{"atoms": "Si3–C8", "group": "CH₃, which leaves", "length_ang": 1.853, "bond_order": 0.81, "charge": -0.9}, {"atoms": "Si3–O2", "group": "O(Si)", "length_ang": 1.661, "bond_order": 0.7, "charge": -0.99, "hydrogen_bonds_accepted": 1, "angle_from_the_leaving_atom": 123}, {"atoms": "Si3–O4", "group": "O(Si)", "length_ang": 1.644, "bond_order": 0.71, "charge": -1.0, "hydrogen_bonds_accepted": 0, "angle_from_the_leaving_atom": 118}, {"atoms": "Si3–O6", "group": "O(Si)", "length_ang": 1.714, "bond_order": 0.59, "charge": -1.0, "hydrogen_bonds_accepted": 1, "angle_from_the_leaving_atom": 100}, {"atoms": "Si3–O9", "group": "O(O)", "length_ang": 2.269, "bond_order": 0.22, "charge": -0.46, "hydrogen_bonds_accepted": 2, "angle_from_the_leaving_atom": 81}], "other_changing_bonds": [{"atoms": "O9–H27", "length_ang": 1.302, "bond_order": 0.34}, {"atoms": "F11–H27", "length_ang": 1.067, "bond_order": 0.48}]}, {"point": "intermediate 1", "what": "an adduct", "molecules": "Si₄CH₁₃O₅⁻ + HF + 3 H₂O", "free_energy_at_25_C_kJ_per_mol": {"ωB97M-V": 86.3, "PBE0-D3(BJ)": 92.1, "r²SCAN-D4": 81.4, "LC-ωPBE-D3(BJ)": 93.6, "ωB97M-V in C-PCM": 78.1}, "energy_without_thermal_terms_by_ωB97M-V_kJ_per_mol": -2.3, "centre": "Si3", "centre's_charge": 1.74, "centre's_neighbours": [{"atoms": "Si3–C8", "group": "CH₃, which leaves", "length_ang": 1.868, "bond_order": 0.8, "charge": -0.9}, {"atoms": "Si3–O2", "group": "O(Si)", "length_ang": 1.681, "bond_order": 0.67, "charge": -1.0, "hydrogen_bonds_accepted": 0, "angle_from_the_leaving_atom": 126}, {"atoms": "Si3–O4", "group": "O(Si)", "length_ang": 1.66, "bond_order": 0.69, "charge": -1.0, "hydrogen_bonds_accepted": 0, "angle_from_the_leaving_atom": 118}, {"atoms": "Si3–O6", "group": "O(Si)", "length_ang": 1.763, "bond_order": 0.53, "charge": -1.0, "hydrogen_bonds_accepted": 1, "angle_from_the_leaving_atom": 94}, {"atoms": "Si3–O9", "group": "O(O)", "length_ang": 1.957, "bond_order": 0.38, "charge": -0.46, "hydrogen_bonds_accepted": 2, "angle_from_the_leaving_atom": 85}]}, {"point": "saddle 2", "what": "Between the two ends of its descents, C8–O9 forms, Si3–C8 breaks, O9–O10 breaks and H28 moves from F11 to O10.", "unstable_mode_per_cm": "587i", "that_mode_mostly_changes": ["O9–O10", "F11–H28", "C8–O9", "O10–H28"], "free_energy_at_25_C_kJ_per_mol": {"ωB97M-V": 174.7, "PBE0-D3(BJ)": 156.6, "r²SCAN-D4": 114.4, "LC-ωPBE-D3(BJ)": 198.6, "ωB97M-V in C-PCM": 171.4}, "energy_without_thermal_terms_by_ωB97M-V_kJ_per_mol": 87.9, "centre": "Si3", "centre's_charge": 1.79, "centre's_neighbours": [{"atoms": "Si3–C8", "group": "CH₃, which leaves", "length_ang": 2.028, "bond_order": 0.53, "charge": -0.79}, {"atoms": "Si3–O2", "group": "O(Si)", "length_ang": 1.656, "bond_order": 0.68, "charge": -1.01, "hydrogen_bonds_accepted": 0, "angle_from_the_leaving_atom": 95}, {"atoms": "Si3–O4", "group": "O(Si)", "length_ang": 1.69, "bond_order": 0.61, "charge": -1.0, "hydrogen_bonds_accepted": 1, "angle_from_the_leaving_atom": 92}, {"atoms": "Si3–O6", "group": "O(Si)", "length_ang": 1.73, "bond_order": 0.58, "charge": -1.0, "hydrogen_bonds_accepted": 1, "angle_from_the_leaving_atom": 163}, {"atoms": "Si3–O9", "group": "O(O)", "length_ang": 1.699, "bond_order": 0.64, "charge": -0.51, "hydrogen_bonds_accepted": 0, "angle_from_the_leaving_atom": 73}], "other_changing_bonds": [{"atoms": "C8–O9", "length_ang": 2.225, "bond_order": 0.23}, {"atoms": "O9–O10", "length_ang": 1.697, "bond_order": 0.7}, {"atoms": "O10–H28", "length_ang": 1.106, "bond_order": 0.53}, {"atoms": "F11–H28", "length_ang": 1.265, "bond_order": 0.31}]}, {"point": "the products' complex", "molecules": "Si₄H₁₀O₄ + CH₄O + F⁻ + 3 H₂O", "free_energy_at_25_C_kJ_per_mol": {"ωB97M-V": -293.3, "PBE0-D3(BJ)": -292.7, "r²SCAN-D4": -298.7, "LC-ωPBE-D3(BJ)": -288.1, "ωB97M-V in C-PCM": -299.2}, "energy_without_thermal_terms_by_ωB97M-V_kJ_per_mol": -384.7, "centre": "Si3", "centre's_charge": 1.93, "centre's_neighbours": [{"atoms": "Si3–C8", "group": "CH₃(O), which leaves", "length_ang": 5.085, "bond_order": 0, "charge": -0.21}, {"atoms": "Si3–O2", "group": "O(Si)", "length_ang": 1.619, "bond_order": 0.73, "charge": -1.01, "hydrogen_bonds_accepted": 0}, {"atoms": "Si3–O4", "group": "O(Si)", "length_ang": 1.626, "bond_order": 0.72, "charge": -1.01, "hydrogen_bonds_accepted": 0}, {"atoms": "Si3–O6", "group": "O(Si)", "length_ang": 1.641, "bond_order": 0.69, "charge": -1.01, "hydrogen_bonds_accepted": 1}, {"atoms": "Si3–O10", "group": "OH", "length_ang": 1.613, "bond_order": 0.81, "charge": -0.93, "hydrogen_bonds_accepted": 1}]}], "barrier": {"at_25_C_kJ_per_mol": {"ωB97M-V": 174.7, "PBE0-D3(BJ)": 156.6, "r²SCAN-D4": 114.4, "LC-ωPBE-D3(BJ)": 198.6, "ωB97M-V in C-PCM": 171.4}, "range_over_the_methods_kJ_per_mol": 84.2, "that_range_as_percent_of_ωB97M-V's_barrier": 48, "by_ωB97M-V_it_runs": "from the separate reactants to saddle 2", "its_parts_by_ωB97M-V_kJ_per_mol": {"energy_in_a_vacuum": 26.6, "the_continuum": 61.3, "zero_point_energy": 10.5, "thermal_enthalpy": -10.6, "minus_T_times_entropy": 87.0}, "the_same_rise_by_the_structures'_B3LYP-D4_kJ_per_mol": 157.7}, "rates": [{"celsius": 25, "barrier_by_ωB97M-V_kJ_per_mol": 174.7, "log10_of_the_rate_per_second_with_1_mol_per_L_of_etchant_with_its_parts_together": {"ωB97M-V": -17.8, "PBE0-D3(BJ)": -14.6, "r²SCAN-D4": -7.3, "LC-ωPBE-D3(BJ)": -22.0, "ωB97M-V in C-PCM": -17.2}}, {"celsius": 80, "barrier_by_ωB97M-V_kJ_per_mol": 189.4, "log10_of_the_rate_per_second_with_1_mol_per_L_of_etchant_with_its_parts_together": {"ωB97M-V": -15.2, "PBE0-D3(BJ)": -12.5, "r²SCAN-D4": -6.2, "LC-ωPBE-D3(BJ)": -18.7, "ωB97M-V in C-PCM": -14.7}}], "net_reaction": {"about": "That bond's reaction with the neutral reagent, between separate molecules in the continuum with no explicit water, each at 1 mol/L but for water, which is pure. The path's own products may differ from these, as by taking up water. Against eight measured equilibria, ωB97M-V's net reactions are 28 kJ/mol (109%) too favourable for the four in which HF replaces a borate's OH, and 6 (47%) off on average for the rest.", "smiles": "C[Si](O[SiH3])(O[SiH3])O[SiH3] + OO >> CO[Si](O[SiH3])(O[SiH3])O[SiH3] + O", "free_energy_at_25_C_kJ_per_mol": {"ωB97M-V": -322.6, "PBE0-D3(BJ)": -315.7, "r²SCAN-D4": -318.9, "LC-ωPBE-D3(BJ)": -321.5, "CCSD(T)": -332.7, "ωB97M-V in C-PCM": -323.7}, "energy_without_thermal_terms_by_ωB97M-V_kJ_per_mol": -341.7}, "other_saddles_or_held_points": {"about": "These are the structures' own B3LYP-D4 energies, with no thermal terms, above the reactants' complex. None is on the paths above.", "list": [{"between": ["intermediate 1", "an adduct"], "is_a_saddle": true, "energy_kJ_per_mol": 112.3, "changing_bonds_ang": ["O–H 1.21", "O–H 1.05", "F–H 1.37", "O–H 1.21"]}, {"between": ["an adduct", "a side reaction's product"], "is_a_saddle": true, "energy_kJ_per_mol": 132.5, "changing_bonds_ang": ["O–Si 1.88", "Si–F 2.71"]}, {"between": ["the products' complex", "an adduct"], "is_a_saddle": true, "energy_kJ_per_mol": 147.0, "changing_bonds_ang": ["Si–C 2.02", "C–O 2.27", "O–O 1.71"]}]}, "starts_in_the_search": 7563, "series": ["Si–CH₃, with OH or OSiH₃ on the centre, in which what changes is the number of OSiH₃ groups on the centre", "Si(OSiH₃)₃–CH₃ with each etchant"], "structures_ang": {"the separate cluster": ["C -0.436 2.514 -1.015", "Si -0.142 0.832 -0.345", "O -1.552 0.116 0.077", "Si -2.288 -0.923 1.121", "O 0.814 0.897 0.982", "Si 1.932 0.108 1.898", "O 0.594 -0.116 -1.459", "Si 0.783 -1.652 -2.021", "H 0.515 2.979 -1.320", "H -0.908 3.155 -0.255", "H -1.099 2.469 -1.893", "H -1.984 -0.538 2.520", "H -1.806 -2.304 0.877", "H -3.748 -0.852 0.884", "H 2.375 1.025 2.972", "H 1.325 -1.108 2.493", "H 3.090 -0.284 1.059", "H -0.543 -2.267 -2.273", "H 1.557 -1.586 -3.281", "H 1.519 -2.465 -1.022"], "the reactants' complex": ["Si -1.251 -3.157 -2.696", "O -1.344 -1.942 -1.588", "Si -0.591 -0.989 -0.500", "O 0.795 -1.719 -0.006", "Si 2.294 -2.058 -0.633", "O -0.128 0.385 -1.282", "Si -0.541 1.258 -2.630", "C -1.677 -0.623 0.929", "O -1.374 3.092 0.713", "O -0.220 3.919 0.445", "F 1.425 1.188 2.783", "O 1.647 2.005 0.346", "O -0.842 2.292 3.210", "O 1.270 -1.415 2.900", "H -0.316 -4.202 -2.212", "H -2.606 -3.728 -2.867", "H -0.764 -2.618 -3.988", "H 2.173 -2.295 -2.091", "H 3.204 -0.917 -0.383", "H 2.799 -3.272 0.044", "H 0.323 2.457 -2.656", "H -0.315 0.437 -3.842", "H -1.968 1.652 -2.556", "H -2.605 -0.142 0.583", "H -1.175 0.057 1.632", "H -1.942 -1.549 1.464", "H -1.232 2.823 1.666", "H 0.516 3.243 0.360", "H 1.169 1.363 -0.208", "H 1.586 1.646 1.280", "H -0.706 3.028 3.825", "H 0.062 1.867 3.094", "H 1.332 -0.422 2.866", "H 1.002 -1.661 2.000"], "saddle 1": ["Si 0.878 -2.572 0.735", "O 0.807 -1.095 -0.006", "Si 0.048 0.334 0.368", "O 0.971 1.335 1.290", "Si 1.847 2.722 1.217", "O -0.946 -0.298 1.612", "Si -1.089 0.058 3.212", "C -1.245 1.106 -0.711", "O 1.352 0.962 -1.379", "O 2.649 0.309 -1.372", "F 1.741 2.982 -2.554", "O 0.137 -0.553 -3.282", "O -2.919 -1.771 0.299", "O -1.673 -2.422 -2.184", "H 1.354 -2.433 2.132", "H -0.435 -3.251 0.731", "H 1.853 -3.379 -0.036", "H 2.004 3.206 2.610", "H 3.189 2.488 0.638", "H 1.134 3.754 0.427", "H 0.165 -0.237 3.948", "H -2.179 -0.788 3.755", "H -1.440 1.487 3.414", "H -2.019 1.552 -0.067", "H -0.849 1.883 -1.378", "H -1.730 0.336 -1.329", "H 1.567 2.083 -2.006", "H 2.404 -0.526 -0.924", "H 0.586 0.018 -2.604", "H 0.854 -1.045 -3.708", "H -2.276 -1.257 0.837", "H -3.643 -1.151 0.128", "H -2.048 -2.113 -1.332", "H -1.049 -1.724 -2.480"], "intermediate 1": ["Si 1.032 -2.295 0.924", "O 0.845 -1.001 -0.079", "Si 0.038 0.465 0.081", "O 0.859 1.593 0.981", "Si 2.336 2.161 1.395", "O -0.914 -0.126 1.443", "Si -1.033 0.436 2.977", "C -1.451 1.023 -0.899", "O 1.059 0.953 -1.516", "O 2.463 0.602 -1.425", "F 1.102 3.219 -2.372", "O 0.099 -0.882 -3.330", "O -2.771 -1.903 0.476", "O -1.571 -2.726 -1.972", "H 1.494 -1.871 2.269", "H -0.211 -3.086 1.063", "H 2.077 -3.151 0.310", "H 2.185 2.903 2.672", "H 3.296 1.049 1.601", "H 2.871 3.092 0.373", "H -2.009 -0.426 3.692", "H -1.529 1.837 3.018", "H 0.261 0.377 3.704", "H -1.219 1.606 -1.800", "H -2.039 0.144 -1.204", "H -2.093 1.630 -0.241", "H 1.076 2.276 -1.999", "H 2.387 -0.303 -1.058", "H -0.419 -0.406 -3.995", "H 0.447 -0.177 -2.731", "H -2.144 -1.254 0.876", "H -3.563 -1.384 0.271", "H -1.947 -2.359 -1.144", "H -1.016 -2.017 -2.362"], "saddle 2": ["Si 3.647 -0.856 1.055", "O 2.039 -1.163 1.042", "Si 0.554 -0.586 0.590", "O 0.256 -0.923 -1.039", "Si 0.574 -2.130 -2.114", "O 0.999 1.051 0.246", "Si 1.669 1.747 -1.084", "C -0.472 -2.222 1.205", "O -0.502 -0.086 1.824", "O -0.472 1.557 2.247", "F -2.679 2.197 1.661", "O -3.644 0.043 0.425", "O -1.998 3.138 -0.814", "O -2.111 0.504 -1.838", "H 4.268 -1.326 -0.208", "H 3.918 0.595 1.212", "H 4.250 -1.589 2.194", "H 0.757 -1.516 -3.449", "H -0.558 -3.088 -2.168", "H 1.807 -2.854 -1.721", "H 0.689 1.914 -2.182", "H 2.802 0.926 -1.584", "H 2.177 3.081 -0.683", "H -1.489 -2.253 0.795", "H -0.484 -2.445 2.278", "H 0.152 -2.984 0.705", "H -3.266 -0.726 0.879", "H -1.500 1.862 1.977", "H -3.318 0.824 0.938", "H -1.262 0.068 -1.629", "H -2.270 2.894 0.097", "H -1.969 2.271 -1.274", "H -2.694 0.261 -1.079", "H 0.129 1.812 1.495"], "the products' complex": ["Si -1.544 -3.318 -2.522", "O -0.667 -2.095 -1.851", "Si 0.064 -1.473 -0.547", "O 0.285 -2.629 0.574", "Si -0.138 -3.182 2.068", "O -0.914 -0.333 0.114", "Si -2.484 0.193 0.040", "C -0.480 3.495 0.394", "O 0.653 3.427 1.255", "O 1.469 -0.829 -1.009", "F 2.867 0.210 0.749", "O 2.879 2.673 -0.252", "O 0.792 0.862 2.226", "O 1.541 1.617 -2.485", "H -0.902 -3.712 -3.797", "H -2.920 -2.836 -2.782", "H -1.583 -4.475 -1.596", "H -0.483 -4.618 1.955", "H -1.305 -2.421 2.575", "H 1.010 -3.013 2.990", "H -2.763 0.925 1.294", "H -2.659 1.089 -1.126", "H -3.389 -0.974 -0.088", "H -0.422 2.739 -0.408", "H -0.499 4.492 -0.068", "H -1.420 3.350 0.954", "H 0.669 2.535 1.684", "H 2.081 -0.421 -0.288", "H 2.960 1.763 0.131", "H 2.142 3.069 0.266", "H 1.622 0.606 1.742", "H 0.081 0.475 1.684", "H 2.014 2.092 -1.764", "H 1.440 0.717 -2.114"]}, "run_times": ["search by a learned potential (OrbMol-v2) plus a model of solvation (34 atoms): 1,266 s on 32 vCPUs (AMD EPYC).", "convergence of saddles, with the descents to their ends, by B3LYP-D4 in C-PCM water, in PySCF, 5 runs (34 atoms): 340 to 1,867 s each on 16 vCPUs (AMD EPYC).", "relaxation of the lowest candidates by B3LYP-D4 in C-PCM water, in PySCF, 3 runs (34 atoms): 701 to 1,104 s each on 16 vCPUs (AMD EPYC, Intel Xeon).", "vibrations by B3LYP-D4 in C-PCM water, in PySCF, 5 runs (34 atoms): 953 to 1,722 s each on 32 vCPUs (AMD EPYC, Intel Xeon).", "search by a learned potential (OrbMol-v2) plus a model of solvation, 3 runs (14 to 21 atoms): 274 to 355 s each on 16 vCPUs (AMD EPYC).", "relaxation of the lowest candidates by B3LYP-D4 in C-PCM water, in PySCF, 2 runs (20 to 21 atoms): 205 to 227 s each on 8 vCPUs (AMD EPYC).", "vibrations by B3LYP-D4 in C-PCM water, in PySCF, 2 runs (20 to 21 atoms): 328 to 472 s each on 16 vCPUs (AMD EPYC).", "relaxation of the lowest candidates by B3LYP-D4 in C-PCM water, in PySCF, 3 runs (3 to 14 atoms): 17 to 152 s each on 4 vCPUs (AMD EPYC).", "vibrations by B3LYP-D4 in C-PCM water, in PySCF, 3 runs (3 to 14 atoms): 7 to 247 s each on 4 vCPUs (AMD EPYC).", "search by a learned potential (OrbMol-v2) plus a model of solvation, 2 runs (3 to 4 atoms): 10 to 60 s each on 4 vCPUs (AMD EPYC).", "def2-TZVPD single points in PySCF, in four functionals in SMD water, and in ωB97M-V also in C-PCM and a vacuum, 5 runs (34 atoms): 854 to 1,260 s each on 8 vCPUs (AMD EPYC).", "def2-TZVPD single points in PySCF, in four functionals in SMD water, and in ωB97M-V also in C-PCM and a vacuum, 5 runs (3 to 21 atoms): 18 to 458 s each on 4 vCPUs (AMD EPYC)."]}